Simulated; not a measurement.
{"formula": "Sc4IrSb", "space_group": "P2_1/m", "property": "Mössbauer parameters", "of": {"nucleus": "121Sb"}, "method": {"name": "r²SCAN", "program": "dft", "known_error": "These runs use the DFT code's usual PAW data, as the ground state did."}, "notes": ["The parameters are for atoms at rest. Velocities are for the γ ray of 37.13 keV. The coupling is eQVzz, for the ground level's tabulated quadrupole moment Q of −543 mb (Stone, IAEA, INDC(NDS)-0833, 2021).", "The hyperfine field rests on the calculated magnetic order, leaves out its orbital and dipolar parts, and isn't given as a value. At Sb in Pd₂MnSb it was 15% too large (Phys. Rev. C 13, OSTI 7362589).", "Spin–orbit coupling is left out, which can move the gradients at and beside Ir and Sb. In our tests it moved some heavy elements' by next to nothing, and Bi's in Bi₂Se₃ by over half.", "The gradients are those of the magnetic state, whose order, uneven filling of the orbitals or slight distortion can give a site a gradient or an asymmetry that the structure's symmetry forbids."], "caution": "The crystal's structure or ground state is in some doubt; see the notes after the results.", "values": {"sites": {"Sb": {"isomer_shift_mm_per_s": 1.72, "quadrupole_coupling_mm_per_s": -6.41, "Vzz_1e21_V_per_m2": 14.6, "asymmetry": 0.22, "Vzz_axis": "along a", "contact_hyperfine_field_T": null}}}, "structure": {"cell": {"a": 5.319, "b": 6.056, "c": 8.066, "beta": 99.36}, "sites": [["Sc", "2e", 0.1438, 0.25, 0.0524], ["Sc", "2e", 0.7898, 0.25, 0.657], ["Sc", "4f", 0.3204, 0.5091, 0.7469], ["Ir", "2e", 0.6389, 0.25, 0.9626], ["Sb", "2e", 0.2271, 0.25, 0.4233]], "relaxed_in": "r²SCAN", "starting_structure": "a calculated one from the Alexandria database"}, "ground_state": {"method": "r²SCAN", "program": "dft", "energy_above_hull_meV_per_atom": 98, "magnetic_order": "ferromagnetic", "kind_of_order_is_decided_in_this_method": false}, "notes_on_the_results": {"notes": ["At Sb the calculation gives a contact hyperfine field of +7.0 T, counted as positive along the crystal's net spin moment.", "By Löwdin's projections in the DFT code, Sb's valence shell holds 1.59 s and 4.12 p electrons, of which the p orbital along the axis of Vzz holds 1.33 electrons, and the two across it 1.39 each on average. These counts move charge from anions to cations, so they compare only between sites with like neighbours, and to about 0.03 electron. In our tests an imbalance of under 0.2 electron followed the gradient poorly. In a few test crystals an s electron was worth about −19 mm/s of shift, and a p electron +1.", "The isomer shift is against InSb, from the density at the nucleus by a straight line that is fitted to the measured shifts of 16 sites. How well it ranks similar crystals hasn't been tested.", "The remaining notes are on the crystal's structure and ground state.", "The magnetic order is undecided, since the lowest states are too close to rank with confidence. DFT often gives a metal weak moments that the real one lacks, so this one's may not be real."]}, "run_times": {"this_property": ["r²SCAN single point with electric field gradients (12 atoms, 756 k-points, spin-polarised): 6.0 min on 16 vCPUs (Intel Xeon).", "r²SCAN single point with electric field gradients on a coarser k-mesh as a check (12 atoms, 360 k-points, spin-polarised): 2.4 min on 16 vCPUs (Intel Xeon).", "r²SCAN single point, 2 runs (12 atoms, 360 k-points, spin-polarised): 1.7 to 2.3 min each on 16 vCPUs (Intel Xeon).", "Together these used 3.3 vCPU-hours."]}}